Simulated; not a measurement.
{"material": "amorphous SiO₂/largely crystalline HfO₂ with an oxide layer of 75% Ti and 25% In", "family": "dipole layers between amorphous silica and largely crystalline hafnia", "design": {"dopant": "In", "codopant": "Ti", "share": 75}, "added_cations_1e14_per_cm2": {"In": 1.81, "Ti": 5.44}, "method": "Learned potentials made this structure. NEP89 quenched the two films, and PET-MAD relaxed them, and then, with every mass set to 25 u, melted the middle of the stack at 5000 K, held it at 3200 K for 4.5 ps, cooled it to 1400 K in 9 ps and then to 100 K, and relaxed it. r²SCAN at 500 eV (PAW, Γ point, dipole correction) then relaxed it for up to 12 steps, towards 0.12 eV/Å. Atoms tagged 0 stayed where the potentials put them, and those tagged 2 moved as one body. The undoped stacks' and crystalline oxides' values were calculated beforehand in the DFT code, with the same PAW files. A threshold shift is the vacuum step of a blank, which is the same stack with a layer of HfO₂, less this stack's.", "check_against_measurements": "This method missed its check: for six elements, differences between mean shifts were 0.32 V off, where 0.25 was allowed and predicting no change gives 0.44. That supports a large change's direction, and not its size. The other quantities are unchecked. No measured shift was compared for In. Measured with Ti alone, in other stacks: about +0.25 V for 1 nm of its oxide (Maeng et al., Applied Physics Letters 96, 082905, 2010).", "limits": "There is no silicon channel, gate metal or fixed charge, and the layer was put at the interface by hand. The potentials have no explicit long-range electrostatics. PET-MAD's energies favour large dipoles more than r²SCAN's do, so it probably exaggerates differences between layers. The slab's free faces can set its gap. The melt's height is fixed by an assumed volume for each oxide, which the added thickness mostly repeats.", "note": "This is one small glass. Its step scatters from glass to glass by 0.6 to 1.2 V, depending on the layer, so only the mean of many is a prediction. A state's shares are as the DFT code divides it among the atoms, and another division would give other shares.", "zero_of_the_shifts": "The blank only adds HfO₂ to HfO₂, which should shift nothing, yet its vacuum step lies 0.26 ± 0.05 V from that of the stack with no layer, for an unknown cause. So the zero of these shifts is unsure by about that much, and those from the blank were mostly more negative than the measured ones. This layer's mean shift is negative from the blank and positive from the stack with no layer, so the calculation doesn't show which way it moves a threshold.", "threshold_shift_of_all_cells_V": {"mean": -0.133, "standard_error": 0.06, "cells": 127, "mean_from_the_stack_with_no_layer": 0.128}, "r2SCAN": {"vacuum_step_hafnia_less_silica_eV": -2.063, "slab_gap_eV": 3.442, "highest_filled_state_shares": {"O": 0.96, "Si": 0.01, "Hf": 0.01, "In": 0.01, "Ti": 0.02}, "lowest_empty_state_shares": {"O": 0.2, "Si": 0.0, "Hf": 0.03, "In": 0.0, "Ti": 0.76}, "threshold_shift_V": 0.241, "largest_force_left_eV_per_angstrom": 0.135, "dopants": {"In": {"effective_coordination_number": 4.32, "oxygen_bond_angstrom": 2.075, "share_of_its_oxygens_on_Si": 0.25, "share_of_its_oxygens_on_Hf": 0.5}, "Ti": {"effective_coordination_number": 4.14, "oxygen_bond_angstrom": 1.858, "share_of_its_oxygens_on_Si": 0.21, "share_of_its_oxygens_on_Hf": 0.47}}, "Si_O_Si_bridges": 44, "oxygens_on_one_Si": 8, "O_O_bonds": 0}, "structure_from_the_learned_potentials": {"cell_angstrom": [10.5, 10.5, 29.0], "elements": "O O Si O O O O O O Si Si Si Si O O Si O Si O O O Si Si O O Si O O Si O O O O Si O Si Si O O Si O O O O O O O O Si O O O Si O O O O Si Si Si Si O Si Si O O O O O Si O O Hf O O Hf O Hf Hf O O O Hf Hf O O Hf O Hf O Hf O O O Hf O Hf O O O O O Hf O O O O O O O O O O O O O O O O Hf O O Hf Hf O O O Hf O O Hf Hf O O O Hf O O Hf Hf O Hf Hf Hf O In O O O O O Ti O Ti O Ti Ti O O O Ti Ti O O O O In", "tags": "11001001010010001110111011101010100111100110100101100101011000010011101021212121212121112222221211111221222211121111211111121122221122221221212211111111111111111111111", "positions_angstrom": [[9.147, 6.438, 14.077], [4.534, 8.608, 9.948], [0.344, 5.976, 6.219], [9.718, 9.804, 5.407], [4.43, 2.606, 10.549], [4.152, 6.838, 7.906], [7.251, 0.693, 5.292], [6.757, 6.238, 11.35], [0.529, 8.757, 7.526], [7.079, 10.441, 11.332], [0.458, 9.596, 8.898], [3.5, 6.407, 6.479], [5.767, 6.479, 12.596], [6.832, 5.11, 6.769], [0.654, 3.058, 7.95], [5.507, 4.121, 6.637], [6.961, 10.409, 9.741], [9.653, 9.237, 11.347], [8.051, 5.643, 9.171], [6.113, 8.684, 7.911], [1.984, 2.152, 10.013], [5.164, 3.803, 9.745], [7.679, 5.097, 10.656], [4.323, 5.068, 6.022], [0.32, 8.225, 11.908], [1.829, 8.255, 11.237], [4.391, 5.623, 12.568], [5.189, 3.599, 8.145], [0.609, 2.09, 9.24], [5.562, 2.706, 5.765], [5.291, 8.005, 12.482], [8.28, 10.356, 7.495], [3.996, 8.404, 16.737], [6.818, 10.139, 8.178], [4.544, 0.043, 5.375], [2.941, 2.59, 11.216], [3.344, 5.44, 11.343], [5.502, 10.369, 11.839], [9.624, 9.16, 9.722], [5.759, 1.071, 5.929], [3.595, 9.379, 7.526], [2.373, 6.726, 11.14], [6.665, 3.851, 10.358], [9.48, 6.137, 7.148], [2.483, 4.109, 11.638], [8.721, 3.647, 7.499], [3.735, 7.748, 5.517], [1.678, 9.009, 9.811], [0.486, 8.895, 5.892], [9.874, 2.334, 10.289], [4.278, 5.151, 10.04], [1.92, 6.02, 6.696], [4.563, 8.34, 8.33], [7.833, 1.305, 11.789], [1.916, 9.595, 5.447], [8.368, 3.756, 14.376], [0.292, 7.362, 5.322], [4.553, 9.036, 11.516], [4.665, 4.38, 16.727], [8.717, 0.44, 6.023], [3.476, 9.358, 5.897], [0.119, 4.393, 5.74], [10.071, 3.192, 6.734], [9.457, 1.615, 11.696], [9.642, 1.796, 6.022], [0.574, 0.648, 8.522], [3.0, 9.128, 12.005], [2.814, 1.577, 12.429], [8.928, 4.774, 11.632], [8.234, 5.179, 7.636], [8.08, 9.202, 11.807], [5.866, 0.78, 7.525], [6.622, 5.914, 22.182], [4.798, 5.467, 18.006], [4.874, 7.028, 21.891], [6.691, 6.649, 18.452], [6.621, 4.541, 23.654], [4.679, 4.077, 19.68], [1.375, 3.25, 23.282], [2.823, 8.676, 19.137], [3.124, 4.542, 23.653], [6.64, 0.213, 19.823], [8.374, 8.501, 23.278], [2.994, 10.444, 16.587], [1.376, 9.756, 21.695], [9.368, 7.781, 16.448], [8.253, 3.954, 19.611], [10.196, 3.241, 19.728], [3.122, 5.914, 22.179], [3.123, 9.791, 23.654], [10.124, 0.668, 22.178], [10.123, 4.544, 23.654], [3.124, 2.1, 23.708], [6.624, 7.35, 23.707], [1.388, 9.99, 19.626], [1.375, 4.505, 21.698], [9.952, 6.882, 18.349], [10.188, 5.78, 20.042], [6.048, 4.632, 15.97], [9.85, 2.318, 13.091], [3.296, 4.693, 16.023], [8.372, 4.506, 21.699], [8.374, 3.25, 23.281], [10.455, 8.605, 19.203], [10.124, 2.102, 23.706], [3.123, 7.35, 23.704], [4.874, 1.779, 21.891], [10.124, 7.353, 23.706], [8.09, 7.91, 19.054], [9.331, 0.0, 14.709], [7.071, 8.85, 14.727], [8.372, 9.755, 21.694], [1.407, 6.286, 18.048], [10.085, 0.558, 19.992], [9.506, 10.468, 17.543], [4.56, 0.394, 17.94], [8.373, 7.03, 21.89], [5.209, 7.849, 19.104], [6.596, 5.446, 20.078], [6.401, 1.574, 17.878], [1.318, 9.422, 16.042], [4.874, 2.983, 17.534], [10.393, 1.935, 18.132], [6.623, 0.665, 22.181], [3.164, 0.403, 20.194], [2.961, 3.239, 19.71], [10.123, 9.794, 23.647], [1.375, 8.501, 23.278], [4.873, 9.752, 21.697], [1.375, 1.782, 21.891], [8.51, 9.84, 19.241], [1.404, 4.511, 19.484], [4.874, 4.503, 21.696], [6.624, 2.1, 23.707], [6.624, 9.792, 23.653], [4.874, 8.498, 23.28], [8.381, 5.373, 18.132], [8.373, 1.781, 21.89], [3.123, 0.665, 22.182], [3.316, 7.054, 18.158], [1.373, 7.03, 21.889], [4.718, 9.75, 19.586], [10.123, 5.916, 22.182], [4.874, 3.249, 23.28], [3.171, 5.793, 19.976], [1.667, 3.45, 15.644], [10.244, 0.199, 11.702], [4.678, 10.305, 15.218], [6.55, 7.287, 16.542], [2.758, 1.618, 15.482], [1.076, 3.562, 17.681], [5.864, 9.108, 16.13], [5.476, 2.783, 13.698], [6.658, 3.386, 14.827], [6.536, 6.217, 13.974], [10.036, 9.472, 16.071], [9.096, 1.795, 14.782], [6.892, 10.018, 17.365], [0.671, 4.49, 14.193], [7.214, 1.918, 15.828], [7.719, 7.207, 15.002], [9.611, 4.819, 13.427], [10.282, 2.185, 16.011], [8.339, 2.243, 18.302], [6.386, 2.931, 19.573], [1.599, 0.711, 18.033], [4.149, 1.265, 13.86]]}, "structure_after_r2SCAN": {"cell_angstrom": [10.5, 10.5, 29.0], "elements": "O O Si O O O O O O Si Si Si Si O O Si O Si O O O Si Si O O Si O O Si O O O O Si O Si Si O O Si O O O O O O O O Si O O O Si O O O O Si Si Si Si O Si Si O O O O O Si O O Hf O O Hf O Hf Hf O O O Hf Hf O O Hf O Hf O Hf O O O Hf O Hf O O O O O Hf O O O O O O O O O O O O O O O O Hf O O Hf Hf O O O Hf O O Hf Hf O O O Hf O O Hf Hf O Hf Hf Hf O In O O O O O Ti O Ti O Ti Ti O O O Ti Ti O O O O In", "tags": "11001001010010001110111011101010100111100110100101100101011000010011101021212121212121112222221211111221222211121111211111121122221122221221212211111111111111111111111", "positions_angstrom": [[8.987, 6.86, 14.005], [4.526, 8.581, 9.955], [0.344, 5.976, 6.219], [9.718, 9.804, 5.407], [4.469, 2.613, 10.538], [4.152, 6.838, 7.906], [7.251, 0.693, 5.292], [6.694, 6.286, 11.367], [0.529, 8.757, 7.526], [7.065, 10.45, 11.319], [0.458, 9.596, 8.898], [3.5, 6.407, 6.479], [5.698, 6.522, 12.606], [6.832, 5.11, 6.769], [0.654, 3.058, 7.95], [5.507, 4.121, 6.637], [6.983, 10.41, 9.728], [9.653, 9.295, 11.39], [8.008, 5.706, 9.144], [6.113, 8.684, 7.911], [2.028, 2.15, 9.944], [5.178, 3.824, 9.739], [7.642, 5.194, 10.634], [4.323, 5.068, 6.022], [0.309, 8.248, 11.907], [1.812, 8.242, 11.221], [4.314, 5.693, 12.551], [5.189, 3.599, 8.145], [0.615, 2.086, 9.24], [5.562, 2.706, 5.765], [5.27, 8.054, 12.531], [8.28, 10.356, 7.495], [3.767, 8.781, 16.639], [6.818, 10.139, 8.178], [4.544, 0.043, 5.375], [2.964, 2.58, 11.153], [3.305, 5.443, 11.31], [5.495, 10.377, 11.789], [9.633, 9.244, 9.764], [5.759, 1.071, 5.929], [3.595, 9.379, 7.526], [2.298, 6.694, 11.093], [6.674, 3.909, 10.37], [9.48, 6.137, 7.148], [2.497, 4.082, 11.624], [8.721, 3.647, 7.499], [3.735, 7.748, 5.517], [1.677, 8.998, 9.797], [0.486, 8.895, 5.892], [9.921, 2.332, 10.337], [4.265, 5.153, 10.031], [1.92, 6.02, 6.696], [4.563, 8.34, 8.33], [7.801, 1.332, 11.755], [1.916, 9.595, 5.447], [8.3, 4.166, 14.313], [0.292, 7.362, 5.322], [4.537, 9.062, 11.516], [4.46, 4.792, 16.758], [8.717, 0.44, 6.023], [3.476, 9.358, 5.897], [0.119, 4.393, 5.74], [10.071, 3.192, 6.734], [9.418, 1.661, 11.748], [9.642, 1.796, 6.022], [0.574, 0.648, 8.522], [2.98, 9.09, 11.996], [2.855, 1.551, 12.359], [8.931, 4.97, 11.584], [8.234, 5.179, 7.636], [8.074, 9.227, 11.819], [5.866, 0.78, 7.525], [6.395, 6.446, 22.188], [4.502, 5.928, 18.004], [4.646, 7.56, 21.897], [6.43, 7.152, 18.41], [6.394, 5.073, 23.66], [4.483, 4.561, 19.69], [1.148, 3.782, 23.288], [2.569, 9.32, 18.858], [2.897, 5.074, 23.659], [6.444, 0.645, 19.705], [8.147, 9.033, 23.284], [2.731, 10.82, 16.618], [1.149, 10.288, 21.701], [9.062, 8.205, 16.439], [7.993, 4.464, 19.606], [9.945, 3.771, 19.727], [2.895, 6.446, 22.186], [2.896, 10.323, 23.66], [9.896, 1.2, 22.184], [9.896, 5.076, 23.661], [2.896, 2.632, 23.715], [6.396, 7.882, 23.713], [1.172, 10.524, 19.619], [1.148, 5.037, 21.704], [9.701, 7.387, 18.376], [9.957, 6.313, 20.063], [5.953, 5.01, 16.215], [9.677, 2.475, 13.113], [3.167, 5.044, 15.905], [8.145, 5.038, 21.705], [8.147, 3.782, 23.288], [10.208, 9.096, 19.308], [9.896, 2.634, 23.712], [2.895, 7.882, 23.71], [4.646, 2.311, 21.898], [9.896, 7.885, 23.712], [7.817, 8.425, 19.01], [8.964, 0.403, 14.808], [6.866, 9.057, 14.538], [8.145, 10.287, 21.7], [1.151, 6.79, 18.044], [9.889, 1.101, 20.033], [9.122, 10.932, 17.657], [4.296, 0.875, 17.91], [8.146, 7.562, 21.896], [4.929, 8.351, 19.078], [6.344, 5.968, 20.065], [6.222, 2.056, 17.698], [0.973, 9.877, 16.147], [4.62, 3.417, 17.601], [10.121, 2.452, 18.129], [6.396, 1.197, 22.187], [2.937, 0.894, 20.2], [2.731, 3.785, 19.761], [9.896, 10.326, 23.654], [1.147, 9.033, 23.284], [4.646, 10.284, 21.703], [1.148, 2.314, 21.897], [8.358, 10.288, 19.436], [1.17, 5.025, 19.489], [4.647, 5.035, 21.702], [6.397, 2.632, 23.714], [6.397, 10.324, 23.659], [4.647, 9.03, 23.286], [8.154, 5.902, 18.15], [8.146, 2.313, 21.896], [2.896, 1.197, 22.188], [3.065, 7.549, 18.138], [1.146, 7.562, 21.895], [4.5, 10.28, 19.538], [9.895, 6.448, 22.188], [4.647, 3.781, 23.286], [2.909, 6.36, 19.988], [1.454, 3.858, 15.674], [10.213, 0.246, 11.848], [4.34, 10.67, 15.132], [6.307, 7.668, 16.476], [2.525, 2.031, 15.527], [0.845, 4.066, 17.688], [5.562, 9.468, 15.907], [5.279, 3.344, 13.795], [6.502, 4.154, 14.723], [6.438, 6.173, 14.015], [9.692, 9.953, 16.159], [8.825, 2.23, 14.79], [6.473, 10.536, 16.987], [0.547, 4.853, 14.13], [7.015, 2.516, 15.764], [7.584, 7.544, 15.016], [9.51, 5.243, 13.366], [10.044, 2.615, 16.024], [8.085, 2.828, 18.244], [6.166, 3.42, 19.606], [1.302, 1.222, 18.029], [3.957, 1.814, 13.967]]}, "run_times": ["melt and quench of 2 cells with the learned potential PET-MAD, 64 runs (167 atoms): 2,274 to 6,223 s each on 4 vCPUs (AMD EPYC, Intel Xeon).", "r²SCAN relaxation, 128 runs (167 atoms): 106 to 886 s each on 16 vCPUs (AMD EPYC, Intel Xeon).", "HSE06 single point, 4 runs (167 atoms): 436 to 831 s each on 16 vCPUs (AMD EPYC, Intel Xeon)."]}